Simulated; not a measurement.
{"formula": "AlAs", "space_group": "F-43m", "property": "relaxed structure and ground state", "method": {"name": "PBEsol", "program": "dft", "in_general": "The crystal is relaxed with density functional theory in a plane-wave PAW code, using PBEsol, a GGA functional, with spin. DFT starts from a learned potential's guess (PET-MAD or PET-OMat) where that lies near the starting structure, and from the starting structure too where the guess goes far. A few collinear magnetic orders are tried wherever a moment survives, and the relaxation keeps the starting symmetry unless such an order lowers it. All this is at 0 K, for perfectly ordered crystals, without zero-point energy, spin–orbit coupling, a Hubbard U or long-range dispersion forces."}, "values": {"volume_Å3_per_atom": 22.85, "density_g_per_cm3": 3.7, "formation_energy_eV_per_atom": -0.437, "band_gap_eV": 1.34, "least_direct_gap_eV": 1.9, "magnetic_order": "none"}, "structure": {"cell": {"a": 5.676}, "sites": [["Al", "4a", 0, 0, 0], ["As", "4c", 0.25, 0.25, 0.25]], "relaxed_in": "PBEsol", "starting_structure": "a measured one from the Crystallography Open Database", "before_relaxation": {"space_group": "F-43m", "cell": {"a": 5.661}, "sites": [["Al", "4a", 0, 0, 0], ["As", "4c", 0.25, 0.25, 0.25]]}}, "measured": ["Measured at an unlisted temperature: a = 5.661 Å (Leszczynski et al., Crystal Research and Technology 27, 97, 1992; COD 1540257). The relaxed volume is 0.8% larger."], "notes_on_the_results": {"notes": ["Relaxed AlAs: space group F-43m, 2 atoms in the primitive cell, 22.85 Å³ per atom, 3.70 g/cm³", "Neighbours: Al has 4 As at 2.46 Å [AlAs₄ tetrahedron]. As has 4 Al at 2.46 Å.", "Formation energy: −0.437 eV per atom, from fcc Al (space group Fm-3m) and grey As (space group R-3m).", "Magnetism: no moments survive from a start with parallel spins.", "Band gap (PBEsol): 1.34 eV, indirect, from Γ to X. The least direct gap is 1.90 eV, at Γ."]}, "run_times": {"this_calculation": ["PBEsol single point, 2 runs (2 atoms): 1 s (6×6×6 k-mesh, spin-polarised) and 1 s (9×9×9 k-mesh) on 4 vCPUs (Intel Xeon).", "PBEsol relaxation (2 atoms, 6×6×6 k-mesh, 3 steps): 1 s on 4 vCPUs (Intel Xeon).", "PBEsol single point with band energies, 4 runs (2 atoms, 6×6×6 k-mesh): from 1 s (bands at 52 k-points) to 1 s (bands at 11 k-points) on 4 vCPUs (Intel Xeon), summing to 4 s.", "Together these used 28 vCPU-seconds."]}}